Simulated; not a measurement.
{"formula": "La2Al2GeS8", "space_group": "Cmc2_1", "property": "Pockels effect", "method": {"name": "r²SCAN perturbation theory for χ⁽²⁾, the Raman tensors, the Born charges and the vibrations at Γ, in a clamped cell at 0 K and at low optical frequency", "program": "The DFT code, with our own scripts for combining those by Veithen, Gonze and Ghosez's formula", "known_error": "In our tests on ten bulk crystals with gaps over 1.5 eV in r²SCAN, a main entry was typically 16% from the measured one and 0.6 to 1.3 times it, but three or four times off against films of AlN and GaN, and other entries were rougher."}, "notes": ["r is in Voigt's notation, with x, y and z along a, b and c. Symmetry gives the entries that aren't listed, and all change sign in the inverted crystal.", "Each largest value is over all polarisations of the light and directions of the field. The field's sense, which isn't given, is the one that makes r positive, and its parts' signs follow that.", "A field E changes the refractive index n by −n³rE/2.", "The remaining notes are on the crystal's structure and ground state.", "The gap in r²SCAN is typically 20 to 30% too narrow, by our tests."], "structure": {"cell": {"a": 17.71, "b": 5.822, "c": 11.518}, "sites": [["La", "8b", 0.1381, 0.0388, 0], ["Al", "8b", 0.1937, 0.4937, 0.2923], ["Ge", "4a", 0, 0.4215, 0.726], ["S", "4a", 0, 0.2035, 0.5706], ["S", "4a", 0, 0.2334, 0.8921], ["S", "8b", 0.0919, 0.3101, 0.2235], ["S", "8b", 0.1902, 0.1327, 0.7423], ["S", "8b", 0.1916, 0.4642, 0.4835]], "relaxed_in": "r²SCAN", "starting_structure": "a guess, made by putting other elements into another crystal's structure, and relaxing or resizing it with learned potentials"}, "values": {"largest_r_pm_per_V": 1.5, "largest_n3r_pm_per_V": 20.6, "largest_n3r_over_the_permittivity_along_the_field_pm_per_V": 1.54, "of_the_largest_r": {"light_polarised": "along c", "field": "along c", "electrons_part_pm_per_V": 0.72, "ions_part_pm_per_V": 0.78, "clamped_permittivity_along_the_field": 13.4, "vibrations_that_give_most": [{"frequency_cm-1": 340, "part_pm_per_V": 0.45, "kinetic_energy": "95% on S"}, {"frequency_cm-1": 47, "part_pm_per_V": 0.33, "kinetic_energy": "71% on La and 19% on S"}]}, "r_pm_per_V": {"r33": -1.5, "r13": 1.21, "r42": 0.59, "r23": 0.53, "r51": 0.4}, "electrons_parts_pm_per_V": {"r33": -0.72, "r13": 0.06, "r42": -0.25, "r23": -0.24, "r51": 0.06}, "ions_parts_pm_per_V": {"r33": -0.78, "r13": 1.16, "r42": 0.84, "r23": 0.76, "r51": 0.34}, "refractive_indices_for_light_polarised": {"along a": 2.447, "along b": 2.466, "along c": 2.393}}, "ground_state": {"method": "r²SCAN", "program": "dft", "energy_above_hull_meV_per_atom": 0, "magnetic_order": "none"}, "notes_on_the_results": {"notes": ["The electrons' response keeps r²SCAN's own gap, which is about 2.2 eV on its k-mesh, though a mesh can miss the band edges. The cell is clamped, as above its acoustic resonances, so the part that a piezoelectric strain adds is left out.", "The product n³r is largest for about the same light and field as r.", "The ratio of n³r to the clamped permittivity along the field is largest for about the same light and field as r."]}, "run_times": {"this_property": ["r²SCAN DFPT Raman tensors and χ⁽²⁾ with their ground state (26 atoms, 32 k-points, 75-point k-mesh for the density and further k-points of its own for the field's response): 1.9 min on 16 vCPUs (AMD EPYC).", "r²SCAN DFPT Γ-point phonons, permittivity and Born charges with their ground state (26 atoms, 45 k-points, further k-points of its own for the field's response): 1.8 min on 16 vCPUs (AMD EPYC).", "Together these used 58 vCPU-minutes."]}}